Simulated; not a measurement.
{"series": "XPS lines: the O vacancy in a stack of nitrided SiO₂ on the polar faces of 4H-SiC, by its depth at interface 1, the Si face, (0001), of 4H-SiC under nitrided SiO₂", "what_changes": "its depth. The atom with the hole differs too, as each member says", "about": "These values are gathered from the members' own records, and the series may have further members that aren't given here. A pair of members is compared in the methods that have both. The methods disagree on it if two put it in opposite orders, each by more than any stated margin, and it's otherwise too close to tell if one is within that margin. Signs are counted likewise. A percentage is null where the mean size is within the margin. Agreement between methods doesn't show that they're right.", "quantities": [{"quantity": "the change that the defect makes in an atom's O 1s binding energy, in eV, with the defect in charge +2", "methods_and_checks": ["XPS binding energies by ΔSCF in VASP 6.6.1, with plane waves to 420 eV and PAW potentials, in the screened hybrid HSE06, the meta-GGA r²SCAN and the GGA PBEsol, each self-consistent. A binding energy is the total energy with one core electron taken from one atom, less the ground state's, with the atoms held. The valence electrons relax about the hole. The hole is spherical and has no spin, and the other core electrons are frozen, so there are no multiplets, spin–orbit splittings, satellites or widths. The structures were relaxed beforehand in our DFT code's HSE06. The runs have the one k-point (¼, ¼, ¼). The electron leaves the cell, and the hole's periodic images are removed by this study's own solution of Komsa and Pasquarello's model, with the layers' calculated optical permittivities. That leaves a lone hole at its nearest interface, with the thick layer on each side going on for ever, and with any layer of under 8.5 Å between them as it is. No layer has free carriers. The defect has the lowest form that a search found near its site, from starts that were built by rule or proposed by learned potentials. It's named as it was built, and its bonds show what it became. Only a few of the added and near atoms have a hole. Most near ones were picked for a bond to an added atom or for the largest change of their potential in our DFT code, so they aren't typical. Each charge has the spin that a search for lower electronic states found in our DFT code, and keeps it with the hole. Of the charges that stayed at the defect, those given are up to three that HSE06 has lowest as the Fermi level crosses the gap of 4H-SiC, with the one at its top, and the neutral one of a bare O vacancy. None under −4 was tried, and those over +4 only for some impurities and added protons. The defect's own images are removed by that model too, with static permittivities, and its cell is lined up with the clean stack at the far atoms. Each binding energy is calculated as a difference from the same line in a gas, and put on an absolute scale by the measured O 1s at 539.9 eV in H₂O (as given in Huang, J. Chem. Theory Comput., 20, 7990, 2024). A shift uses no measured value. The valence edge of 4H-SiC is its bulk's, at the layer's middle in the clean stack, in each functional's own bands, and a crystal's includes spin–orbit coupling. Its distance from this cell's last filled level is our DFT code's, with r²SCAN's for PBEsol. A measurement from the Fermi level is higher by that level's height over the edge. Against measurements, this study's HSE06 values (r²SCAN's at metals) were off on average by 0.32 eV (28.4%) in 55 shifts of atoms at interfaces or defects (with the right sign in 50 of the 51 of 0.3 eV or more), 0.33 eV (12.1%) in 16 shifts between layers (with the right sign in 16 of the 16 of 0.3 eV or more) and 0.42 eV (42% of a typical shift of 1 eV) in 38 lines counted from another element's or from a metal's Fermi level. Our marks are 25% with nine right signs in ten for each of the first two groups, and 0.5 eV for the third. By those, the first misses. Without GeO₂'s values, whose miss led us to change Ge's PAW file, the first group was 0.29 eV (26.6%) off, and the first misses. 49 more measured values have no calculated one. A measured peak's assignment to a bonding is itself often inferred, and some were measured on another shell, as Ga's and Ge's 3d. Of the shifts in the first two groups, O's 12 were 0.50 eV (32.1%) off. As a test of the frozen core, HSE06's shifts between gas molecules were set against all-electron ΔSCF in PySCF: O 1s was, on average over 15 shifts, 0.02 eV (1%) off. Each value is one atom's, in one small model, and atoms of one bonding differ by a few tenths of an eV in a glass. The core is frozen but for the hole."], "members": [{"member": "a vacancy of O (built at O268), 0.9 Å into the amorphous SiO₂ from interface 1: O251, 2.6 Å from the defect's centre, with bonds to two Si", "HSE06": 2.26, "r²SCAN": 2.19}, {"member": "a vacancy of O (built at O278), 3.0 Å into the amorphous SiO₂ from interface 1: O251, 4.2 Å from the defect's centre, with bonds to three Si", "note": "Going by the potential at this atom in our DFT code's HSE06, a cell of twice the area would add +0.14 eV to its line."}, {"member": "a vacancy of O (built at O260), 5.4 Å into the amorphous SiO₂ from interface 1: O273, 4.5 Å from the defect's centre, with bonds to three Si", "note": "With the defect in charge +2, Si201 lies 1.5 Å from its own site in the clean stack.", "HSE06": 2.98, "r²SCAN": 2.91, "PBEsol": 2.76}]}, {"quantity": "the change that the defect makes in an atom's O 1s binding energy, in eV, with the defect in charge 0", "methods_and_checks": ["XPS binding energies by ΔSCF in VASP 6.6.1, with plane waves to 420 eV and PAW potentials, in the screened hybrid HSE06, the meta-GGA r²SCAN and the GGA PBEsol, each self-consistent. A binding energy is the total energy with one core electron taken from one atom, less the ground state's, with the atoms held. The valence electrons relax about the hole. The hole is spherical and has no spin, and the other core electrons are frozen, so there are no multiplets, spin–orbit splittings, satellites or widths. The structures were relaxed beforehand in our DFT code's HSE06. The runs have the one k-point (¼, ¼, ¼). The electron leaves the cell, and the hole's periodic images are removed by this study's own solution of Komsa and Pasquarello's model, with the layers' calculated optical permittivities. That leaves a lone hole at its nearest interface, with the thick layer on each side going on for ever, and with any layer of under 8.5 Å between them as it is. No layer has free carriers. The defect has the lowest form that a search found near its site, from starts that were built by rule or proposed by learned potentials. It's named as it was built, and its bonds show what it became. Only a few of the added and near atoms have a hole. Most near ones were picked for a bond to an added atom or for the largest change of their potential in our DFT code, so they aren't typical. Each charge has the spin that a search for lower electronic states found in our DFT code, and keeps it with the hole. Of the charges that stayed at the defect, those given are up to three that HSE06 has lowest as the Fermi level crosses the gap of 4H-SiC, with the one at its top, and the neutral one of a bare O vacancy. None under −4 was tried, and those over +4 only for some impurities and added protons. The defect's own images are removed by that model too, with static permittivities, and its cell is lined up with the clean stack at the far atoms. Each binding energy is calculated as a difference from the same line in a gas, and put on an absolute scale by the measured O 1s at 539.9 eV in H₂O (as given in Huang, J. Chem. Theory Comput., 20, 7990, 2024). A shift uses no measured value. The valence edge of 4H-SiC is its bulk's, at the layer's middle in the clean stack, in each functional's own bands, and a crystal's includes spin–orbit coupling. Its distance from this cell's last filled level is our DFT code's, with r²SCAN's for PBEsol. A measurement from the Fermi level is higher by that level's height over the edge. Against measurements, this study's HSE06 values (r²SCAN's at metals) were off on average by 0.32 eV (28.4%) in 55 shifts of atoms at interfaces or defects (with the right sign in 50 of the 51 of 0.3 eV or more), 0.33 eV (12.1%) in 16 shifts between layers (with the right sign in 16 of the 16 of 0.3 eV or more) and 0.42 eV (42% of a typical shift of 1 eV) in 38 lines counted from another element's or from a metal's Fermi level. Our marks are 25% with nine right signs in ten for each of the first two groups, and 0.5 eV for the third. By those, the first misses. Without GeO₂'s values, whose miss led us to change Ge's PAW file, the first group was 0.29 eV (26.6%) off, and the first misses. 49 more measured values have no calculated one. A measured peak's assignment to a bonding is itself often inferred, and some were measured on another shell, as Ga's and Ge's 3d. Of the shifts in the first two groups, O's 12 were 0.50 eV (32.1%) off. As a test of the frozen core, HSE06's shifts between gas molecules were set against all-electron ΔSCF in PySCF: O 1s was, on average over 15 shifts, 0.02 eV (1%) off. Each value is one atom's, in one small model, and atoms of one bonding differ by a few tenths of an eV in a glass. The core is frozen but for the hole."], "members": [{"member": "a vacancy of O (built at O268), 0.9 Å into the amorphous SiO₂ from interface 1: O251, 2.6 Å from the defect's centre, with bonds to two Si", "HSE06": -0.27, "r²SCAN": -0.27, "PBEsol": -0.25}, {"member": "a vacancy of O (built at O278), 3.0 Å into the amorphous SiO₂ from interface 1: O251, 4.5 Å from the defect's centre, with bonds to two Si", "HSE06": -0.02, "r²SCAN": -0.02, "PBEsol": -0.03}, {"member": "a vacancy of O (built at O272), 4.6 Å into the amorphous SiO₂ from interface 1: O260, 2.6 Å from the defect's centre, with bonds to two Si", "HSE06": -0.29, "r²SCAN": -0.29, "PBEsol": -0.28}, {"member": "a vacancy of O (built at O260), 5.4 Å into the amorphous SiO₂ from interface 1: O273, 4.7 Å from the defect's centre, with bonds to two Si", "HSE06": -0.01, "r²SCAN": 0.0, "PBEsol": -0.01}], "agreement": {"margin": 0.1, "all methods": {"on_each_member's_sign": {"agree": 2, "disagree": 0, "too_close_to_tell": 2}, "on_each_pair's_order": {"agree": 4, "disagree": 0, "too_close_to_tell": 2}}, "r²SCAN against HSE06": {"on_each_member's_sign": {"agree": 2, "disagree": 0, "too_close_to_tell": 2}, "on_each_pair's_order": {"agree": 4, "disagree": 0, "too_close_to_tell": 2}, "mean_difference": 0.0025, "mean_absolute_difference_as_percent_of_the_mean_size": 1.7, "mean_absolute_difference_in_changes_between_members_as_percent_of_their_mean_size": 2.8}, "PBEsol against HSE06": {"on_each_member's_sign": {"agree": 2, "disagree": 0, "too_close_to_tell": 2}, "on_each_pair's_order": {"agree": 4, "disagree": 0, "too_close_to_tell": 2}, "mean_difference": 0.005, "mean_absolute_difference_as_percent_of_the_mean_size": 6.8, "mean_absolute_difference_in_changes_between_members_as_percent_of_their_mean_size": 9.2}}}, {"quantity": "the change that the defect makes in an atom's Si 2p binding energy, in eV, with the defect in charge 0", "methods_and_checks": ["XPS binding energies by ΔSCF in VASP 6.6.1, with plane waves to 420 eV and PAW potentials, in the screened hybrid HSE06, the meta-GGA r²SCAN and the GGA PBEsol, each self-consistent. A binding energy is the total energy with one core electron taken from one atom, less the ground state's, with the atoms held. The valence electrons relax about the hole. The hole is spherical and has no spin, and the other core electrons are frozen, so there are no multiplets, spin–orbit splittings, satellites or widths. The structures were relaxed beforehand in our DFT code's HSE06. The runs have the one k-point (¼, ¼, ¼). The electron leaves the cell, and the hole's periodic images are removed by this study's own solution of Komsa and Pasquarello's model, with the layers' calculated optical permittivities. That leaves a lone hole at its nearest interface, with the thick layer on each side going on for ever, and with any layer of under 8.5 Å between them as it is. No layer has free carriers. The defect has the lowest form that a search found near its site, from starts that were built by rule or proposed by learned potentials. It's named as it was built, and its bonds show what it became. Only a few of the added and near atoms have a hole. Most near ones were picked for a bond to an added atom or for the largest change of their potential in our DFT code, so they aren't typical. Each charge has the spin that a search for lower electronic states found in our DFT code, and keeps it with the hole. Of the charges that stayed at the defect, those given are up to three that HSE06 has lowest as the Fermi level crosses the gap of 4H-SiC, with the one at its top, and the neutral one of a bare O vacancy. None under −4 was tried, and those over +4 only for some impurities and added protons. The defect's own images are removed by that model too, with static permittivities, and its cell is lined up with the clean stack at the far atoms. Each binding energy is calculated as a difference from the same line in a gas, and put on an absolute scale by the measured Si 2p at 107.3 eV in SiH₄ (as given in Ozaki, arXiv:1607.05544, 2016). A shift uses no measured value. The valence edge of 4H-SiC is its bulk's, at the layer's middle in the clean stack, in each functional's own bands, and a crystal's includes spin–orbit coupling. Its distance from this cell's last filled level is our DFT code's, with r²SCAN's for PBEsol. A measurement from the Fermi level is higher by that level's height over the edge. Against measurements, this study's HSE06 values (r²SCAN's at metals) were off on average by 0.32 eV (28.4%) in 55 shifts of atoms at interfaces or defects (with the right sign in 50 of the 51 of 0.3 eV or more), 0.33 eV (12.1%) in 16 shifts between layers (with the right sign in 16 of the 16 of 0.3 eV or more) and 0.42 eV (42% of a typical shift of 1 eV) in 38 lines counted from another element's or from a metal's Fermi level. Our marks are 25% with nine right signs in ten for each of the first two groups, and 0.5 eV for the third. By those, the first misses. Without GeO₂'s values, whose miss led us to change Ge's PAW file, the first group was 0.29 eV (26.6%) off, and the first misses. 49 more measured values have no calculated one. A measured peak's assignment to a bonding is itself often inferred, and some were measured on another shell, as Ga's and Ge's 3d. Of the shifts in the first two groups, Si's 36 were 0.20 eV (10.8%) off. As a test of the frozen core, HSE06's shifts between gas molecules were set against all-electron ΔSCF in PySCF: Si 2p was, on average over 5 shifts, 0.26 eV (12%) too large. Each value is one atom's, in one small model, and atoms of one bonding differ by a few tenths of an eV in a glass. The core is frozen but for the hole."], "members": [{"member": "a vacancy of O (built at O268), 0.9 Å into the amorphous SiO₂ from interface 1: Si175, 1.5 Å from the defect's centre, with bonds to three C and one Si", "HSE06": -0.6, "r²SCAN": -0.64, "PBEsol": -0.55}, {"member": "a vacancy of O (built at O268), 0.9 Å into the amorphous SiO₂ from interface 1: Si199, 1.4 Å from the defect's centre, with bonds to two O, one N and one Si", "HSE06": -0.75, "r²SCAN": -0.8, "PBEsol": -0.7}, {"member": "a vacancy of O (built at O282), 2.0 Å into the amorphous SiO₂ from interface 1: Si210, 1.5 Å from the defect's centre, with bonds to two O, one N and one Si", "HSE06": -0.69, "r²SCAN": -0.74, "PBEsol": -0.65}, {"member": "a vacancy of O (built at O282), 2.0 Å into the amorphous SiO₂ from interface 1: Si211, 1.5 Å from the defect's centre, with bonds to two O, one N and one Si", "HSE06": -0.81, "r²SCAN": -0.87, "PBEsol": -0.77}, {"member": "a vacancy of O (built at O278), 3.0 Å into the amorphous SiO₂ from interface 1: Si205, 1.4 Å from the defect's centre, with bonds to two N, one O and one Si", "HSE06": -0.88, "r²SCAN": -0.91, "PBEsol": -0.82}, {"member": "a vacancy of O (built at O278), 3.0 Å into the amorphous SiO₂ from interface 1: Si211, 1.5 Å from the defect's centre, with bonds to two O, one N and one Si", "HSE06": -0.97, "r²SCAN": -1.01, "PBEsol": -0.89}, {"member": "a vacancy of O (built at O234), 3.9 Å into the amorphous SiO₂ from interface 1: Si211, 1.5 Å from the defect's centre, with bonds to two O, one N and one Si", "HSE06": -0.69, "r²SCAN": -0.75, "PBEsol": -0.65}, {"member": "a vacancy of O (built at O234), 3.9 Å into the amorphous SiO₂ from interface 1: Si218, 1.6 Å from the defect's centre, with bonds to three O and one Si", "HSE06": -0.87, "r²SCAN": -0.94, "PBEsol": -0.87}, {"member": "a vacancy of O (built at O272), 4.6 Å into the amorphous SiO₂ from interface 1: Si201, 1.3 Å from the defect's centre, with bonds to three O and one Si", "HSE06": -0.66, "r²SCAN": -0.72, "PBEsol": -0.62}, {"member": "a vacancy of O (built at O272), 4.6 Å into the amorphous SiO₂ from interface 1: Si214, 1.3 Å from the defect's centre, with bonds to three O and one Si", "HSE06": -0.63, "r²SCAN": -0.68, "PBEsol": -0.59}, {"member": "a vacancy of O (built at O260), 5.4 Å into the amorphous SiO₂ from interface 1: Si201, 1.4 Å from the defect's centre, with bonds to three O and one Si", "HSE06": -0.62, "r²SCAN": -0.67, "PBEsol": -0.58}, {"member": "a vacancy of O (built at O260), 5.4 Å into the amorphous SiO₂ from interface 1: Si212, 1.3 Å from the defect's centre, with bonds to three O and one Si", "HSE06": -0.62, "r²SCAN": -0.67, "PBEsol": -0.58}], "agreement": {"margin": 0.1, "all methods": {"on_each_member's_sign": {"agree": 12, "disagree": 0}, "on_each_pair's_order": {"agree": 36, "disagree": 0, "too_close_to_tell": 30}}, "r²SCAN against HSE06": {"on_each_member's_sign": {"agree": 12, "disagree": 0}, "on_each_pair's_order": {"agree": 36, "disagree": 0, "too_close_to_tell": 30}, "mean_difference": -0.0508, "mean_absolute_difference_as_percent_of_the_mean_size": 6.9, "mean_absolute_difference_in_changes_between_members_as_percent_of_their_mean_size": 8.7}, "PBEsol against HSE06": {"on_each_member's_sign": {"agree": 12, "disagree": 0}, "on_each_pair's_order": {"agree": 36, "disagree": 0, "too_close_to_tell": 30}, "mean_difference": 0.0433, "mean_absolute_difference_as_percent_of_the_mean_size": 5.9, "mean_absolute_difference_in_changes_between_members_as_percent_of_their_mean_size": 12.6}}}, {"quantity": "the change that the defect makes in an atom's Si 2p binding energy, in eV, with the defect in charge +2", "methods_and_checks": ["XPS binding energies by ΔSCF in VASP 6.6.1, with plane waves to 420 eV and PAW potentials, in the screened hybrid HSE06, the meta-GGA r²SCAN and the GGA PBEsol, each self-consistent. A binding energy is the total energy with one core electron taken from one atom, less the ground state's, with the atoms held. The valence electrons relax about the hole. The hole is spherical and has no spin, and the other core electrons are frozen, so there are no multiplets, spin–orbit splittings, satellites or widths. The structures were relaxed beforehand in our DFT code's HSE06. The runs have the one k-point (¼, ¼, ¼). The electron leaves the cell, and the hole's periodic images are removed by this study's own solution of Komsa and Pasquarello's model, with the layers' calculated optical permittivities. That leaves a lone hole at its nearest interface, with the thick layer on each side going on for ever, and with any layer of under 8.5 Å between them as it is. No layer has free carriers. The defect has the lowest form that a search found near its site, from starts that were built by rule or proposed by learned potentials. It's named as it was built, and its bonds show what it became. Only a few of the added and near atoms have a hole. Most near ones were picked for a bond to an added atom or for the largest change of their potential in our DFT code, so they aren't typical. Each charge has the spin that a search for lower electronic states found in our DFT code, and keeps it with the hole. Of the charges that stayed at the defect, those given are up to three that HSE06 has lowest as the Fermi level crosses the gap of 4H-SiC, with the one at its top, and the neutral one of a bare O vacancy. None under −4 was tried, and those over +4 only for some impurities and added protons. The defect's own images are removed by that model too, with static permittivities, and its cell is lined up with the clean stack at the far atoms. Each binding energy is calculated as a difference from the same line in a gas, and put on an absolute scale by the measured Si 2p at 107.3 eV in SiH₄ (as given in Ozaki, arXiv:1607.05544, 2016). A shift uses no measured value. The valence edge of 4H-SiC is its bulk's, at the layer's middle in the clean stack, in each functional's own bands, and a crystal's includes spin–orbit coupling. Its distance from this cell's last filled level is our DFT code's, with r²SCAN's for PBEsol. A measurement from the Fermi level is higher by that level's height over the edge. Against measurements, this study's HSE06 values (r²SCAN's at metals) were off on average by 0.32 eV (28.4%) in 55 shifts of atoms at interfaces or defects (with the right sign in 50 of the 51 of 0.3 eV or more), 0.33 eV (12.1%) in 16 shifts between layers (with the right sign in 16 of the 16 of 0.3 eV or more) and 0.42 eV (42% of a typical shift of 1 eV) in 38 lines counted from another element's or from a metal's Fermi level. Our marks are 25% with nine right signs in ten for each of the first two groups, and 0.5 eV for the third. By those, the first misses. Without GeO₂'s values, whose miss led us to change Ge's PAW file, the first group was 0.29 eV (26.6%) off, and the first misses. 49 more measured values have no calculated one. A measured peak's assignment to a bonding is itself often inferred, and some were measured on another shell, as Ga's and Ge's 3d. Of the shifts in the first two groups, Si's 36 were 0.20 eV (10.8%) off. As a test of the frozen core, HSE06's shifts between gas molecules were set against all-electron ΔSCF in PySCF: Si 2p was, on average over 5 shifts, 0.26 eV (12%) too large. Each value is one atom's, in one small model, and atoms of one bonding differ by a few tenths of an eV in a glass. The core is frozen but for the hole."], "members": [{"member": "a vacancy of O (built at O282), 2.0 Å into the amorphous SiO₂ from interface 1: Si210, 3.0 Å from the defect's centre, with bonds to two O, one H and one N", "note": "With the defect in charge +2, Si210 lies 1.4 Å from its own site in the clean stack.", "HSE06": 1.01, "r²SCAN": 0.91, "PBEsol": 0.85}, {"member": "a vacancy of O (built at O282), 2.0 Å into the amorphous SiO₂ from interface 1: Si211, 1.8 Å from the defect's centre, with bonds to two O, one C and one N", "note": "With the defect in charge +2, Si210 lies 1.4 Å from its own site in the clean stack.", "HSE06": 0.01, "r²SCAN": -0.03, "PBEsol": 0.01}, {"member": "a vacancy of O (built at O278), 3.0 Å into the amorphous SiO₂ from interface 1: Si205, 2.4 Å from the defect's centre, with bonds to two N and two O"}, {"member": "a vacancy of O (built at O234), 3.9 Å into the amorphous SiO₂ from interface 1: Si211, 2.5 Å from the defect's centre, with bonds to two N and two O", "HSE06": 1.4, "r²SCAN": 1.33, "PBEsol": 1.24}, {"member": "a vacancy of O (built at O260), 5.4 Å into the amorphous SiO₂ from interface 1: Si201, 3.0 Å from the defect's centre, with bonds to four O", "note": "With the defect in charge +2, Si201 lies 1.5 Å from its own site in the clean stack.", "HSE06": 2.03, "r²SCAN": 1.94, "PBEsol": 1.84}]}]}